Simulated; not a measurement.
{"reaction": "InCl2(iPr-amd) → InCl2 + iPr-amd", "what": "Loss of iPr-amd from dichloro(N,N'-diisopropylacetamidinato)indium as a radical, in the gas", "ligands": {"iPr-amd": "N,N'-diisopropylacetamidinato"}, "about": "Each species is calculated as one uncharged molecule in vacuum, in its lowest form found, whatever its form in a real solid, liquid or vapour. Molecules are chosen to fill series, and some have never been made.", "series": ["Loss of iPr-amd from MCl2(iPr-amd) as a radical, in the gas", "Loss of X from InCl2X as a radical, in the gas", "Loss of iPr-amd from In(iPr-amd)Z2 as a radical, in the gas"], "method": {"program": "The DFT code, in Gaussian basis sets, with all electrons and scalar relativity (X2C).", "structures": "Shapes, conformers and spins were searched with the learned potential OrbMol-v2. The lowest few of each spin were then relaxed in PBE0-D3(BJ), which also gave the harmonic vibrations. That used x2c-TZVPPall on C and H, and the energies' basis on other atoms.", "energies": "Single points on those structures, each with a search for lower electronic states, in x2c-TZVPPall (quadruple zeta from K on) with added diffuse functions, and with no counterpoise correction. Open shells are unrestricted, and so is a singlet where that lowers it. Each species has the spin that is lowest in ωB97M-V, which is the main method. ωB97M(2) is a double hybrid.", "CCSD(T)": "On restricted Hartree–Fock orbitals, in x2c-TZVPPall, plus MP2's change on going to x2c-QZVPPall with added diffuse functions. Hf to Hg instead have cc-pwCVTZ-PP and cc-pwCVQZ-PP, with core potentials. The valence is correlated, with any shells just under it, and the rest is frozen. It isn't extrapolated to a complete basis.", "thermal_terms": "An ideal gas at 1 bar, of rigid rotors with PBE0-D3(BJ)'s unscaled harmonic vibrations. The entropy of modes under about 100 cm⁻¹ is damped by Grimme's formula. Only one conformer counts, so entropies and free energies of floppy molecules are rough. All the methods share these terms, and the spin–orbit shift.", "charges_and_bond_orders": "Intrinsic charges and spin populations come from the DFT code's own form of intrinsic atomic orbitals, and bond orders are Wiberg–Mayer indices in similar orbitals.", "spin_orbit_coupling": "Its shift is that of self-consistent two-component PBE0, in a triple-zeta basis with spin–orbit core potentials on heavy atoms. A light degenerate radical has its first-order lowering instead, and a free F, Cl or Br atom has its hydride's shift plus that lowering (an atom's from the DFT code's built-in PBE atom)."}, "check_against_measurements": "This reaction counts as unchecked, as the check had too few cases like it. On 36 measured main-group bond enthalpies (nearly all to H, halogens or alkyls, and none of them to Ga or In), ωB97M-V is off by a mean of 10 kJ/mol (3.1%), and passes the marks that were set beforehand.", "check_of_the_search": "Of 139 random reactions that were searched again, with 2.5 times the effort and other random starts, 0 of 263 species and 2 of 32 saddles came out over 4 kJ/mol lower. The largest fall in a barrier was 41 kJ/mol (13%). The reaction enthalpies moved by a mean of 0.1 kJ/mol (0.04%). That leaves out 1 whose repeat hadn't ended.", "products_less_reactants": {"enthalpy_at_298_K_kJ_per_mol": {"ωB97M-V": 357.0, "PBE0-D3(BJ)": 339.8, "r²SCAN-D4": 329.6, "ωB97M(2)": 367.6, "CCSD(T)": 362.1}, "agreement": "The 5 values agree on its sign. They span 38 kJ/mol, or 11% of ωB97M-V's.", "its_parts_kJ_per_mol": {"ωB97M-V electronic energy": 367.9, "spin–orbit shift": 0.0, "PBE0-D3(BJ) zero-point energy": -10.2, "heating to 298 K": -0.7}, "PBE0-D3(BJ)_entropy_at_298_K_J_per_mol_K": 204, "ωB97M-V_Gibbs_energy_at_1_bar_kJ_per_mol": {"298 K": 296, "500 K": 252, "700 K": 207}, "D3(BJ)_dispersion's_part_of_PBE0's_value_kJ_per_mol": 20.8}, "the_broken_bond_in_PBE0-D3(BJ)": {"ligand": "iPr-amd", "binds": "by 2 of its 2 possible donor atoms", "distances_Å": {"In–N": [2.162, 2.164]}, "sum_of_those_bonds'_orders": 1.01, "ligand's_intrinsic_charge_e": -0.2, "ligand's_Bader_charge_e": -0.45, "electronic_energy_to_part_the_unrelaxed_fragments_kJ_per_mol": 385, "their_relaxation_afterwards_kJ_per_mol": {"the rest": -1, "the ligand": -36}}, "ceilings_on_the_rate": {"method": "A rough ceiling, as no path was searched: the equilibrium constant, times the rate at which the two products would rejoin if every collision of hard spheres 5 Å across did so, and at most kT/h. A barrier to rejoining, a change of spin or the need to line up makes the real rate lower, perhaps by powers of ten. It's the forward rate alone, in the high-pressure limit, so a small molecule at a reactor's pressure can be far slower, and a surface far faster. The rates aren't checked against measurements, and an error of 10 kJ/mol changes one 8-fold at 300 °C. The methods share their entropies, whose error can be tenfold too, and isn't in the spread.", "200 °C": {"log10_of_the_rate_per_s": {"ωB97M-V": -18.8, "PBE0-D3(BJ)": -16.9, "r²SCAN-D4": -15.8, "ωB97M(2)": -20.0, "CCSD(T)": -19.4}, "spread_across_methods_in_powers_of_ten": 4.2, "in_ωB97M-V": {"set_by": "the products' parting", "ΔH_kJ_per_mol": 355, "log10_of_the_prefactor_of_exp(−ΔH/RT)_per_s": 20.4}}, "300 °C": {"log10_of_the_rate_per_s": {"ωB97M-V": -11.9, "PBE0-D3(BJ)": -10.3, "r²SCAN-D4": -9.4, "ωB97M(2)": -12.8, "CCSD(T)": -12.3}, "spread_across_methods_in_powers_of_ten": 3.5, "in_ωB97M-V": {"set_by": "the products' parting", "ΔH_kJ_per_mol": 354, "log10_of_the_prefactor_of_exp(−ΔH/RT)_per_s": 20.4}}, "400 °C": {"log10_of_the_rate_per_s": {"ωB97M-V": -7.0, "PBE0-D3(BJ)": -5.7, "r²SCAN-D4": -4.9, "ωB97M(2)": -7.8, "CCSD(T)": -7.4}, "spread_across_methods_in_powers_of_ten": 3.0, "in_ωB97M-V": {"set_by": "the products' parting", "ΔH_kJ_per_mol": 353, "log10_of_the_prefactor_of_exp(−ΔH/RT)_per_s": 20.4}}}, "species": [{"species": "InCl2(iPr-amd)", "name": "dichloro(N,N'-diisopropylacetamidinato)indium", "formula": "C8H17Cl2InN2", "spin": "singlet", "starts_relaxed": {"by the learned potential": 36, "by DFT, until clearly higher": 2}, "in_PBE0-D3(BJ)": {"bonds_to_the_centre": [{"ligand": "Cl", "count": 2, "distances_Å": {"In–Cl": 2.33}, "bond_order": 0.86, "relaxed_force_constant_N_per_m": 200, "ligand's_intrinsic_charge_e": -0.4}, {"ligand": "iPr-amd", "count": 1, "binds": "by 2 of its 2 possible donor atoms", "distances_Å": {"In–N": [2.162, 2.164]}, "sum_of_those_bonds'_orders": 1.01, "ligand's_intrinsic_charge_e": -0.2}], "angles_degrees": {"Cl–In–Cl": [116], "Cl–In–N": [116, 118], "N–In–N": [61]}, "centre's_charge_e": {"intrinsic": 1.0, "Bader": 1.68}, "dipole_moment_D": 6.58, "highest_filled_level_eV": -6.68, "orbital_gap_eV": 5.65, "zero_point_energy_kJ_per_mol": 647.4, "entropy_at_298_K_J_per_mol_K": 575, "strongest_harmonic_infrared_bands_[cm⁻¹,km/mol]": [[363, 124], [1360, 111], [1461, 101], [1571, 576], [3127, 76]], "atoms_Å": "In 0.000 0.000 0.000; Cl -1.563 1.708 -0.262; Cl 2.070 0.622 0.869; C -3.074 -2.434 1.341; C -1.580 -2.539 1.616; C -1.213 -1.868 2.927; N -0.806 -1.929 0.560; C -0.550 -2.447 -0.631; C -0.870 -3.853 -1.020; N 0.019 -1.590 -1.464; C 0.562 -1.913 -2.763; C 0.411 -0.705 -3.671; C 2.019 -2.344 -2.656; H -3.653 -2.883 2.152; H -3.364 -1.385 1.249; H -3.343 -2.939 0.411; H -1.308 -3.600 1.697; H -1.749 -2.324 3.760; H -0.142 -1.943 3.118; H -1.483 -0.808 2.897; H 0.018 -4.347 -1.415; H -1.247 -4.428 -0.179; H -1.625 -3.854 -1.808; H -0.018 -2.737 -3.197; H 0.980 0.140 -3.274; H -0.634 -0.404 -3.750; H 0.790 -0.921 -4.671; H 2.128 -3.220 -2.014; H 2.428 -2.586 -3.639; H 2.617 -1.538 -2.223"}}, {"species": "InCl2", "name": "indium dichloride", "formula": "Cl2In", "spin": "doublet", "⟨S²⟩_in_ωB97M-V": 0.755, "starts_relaxed": {"by the learned potential": 8, "by DFT, until clearly higher": 3}, "in_PBE0-D3(BJ)": {"bonds_to_the_centre": [{"ligand": "Cl", "count": 2, "distances_Å": {"In–Cl": 2.352}, "bond_order": 0.95, "relaxed_force_constant_N_per_m": 178, "ligand's_intrinsic_charge_e": -0.36}], "angles_degrees": {"Cl–In–Cl": [119]}, "centre's_charge_e": {"intrinsic": 0.72, "Bader": 1.12}, "centre's_intrinsic_spin_population": 0.67, "dipole_moment_D": 2.57, "highest_filled_level_eV": -7.11, "orbital_gap_eV": 2.65, "zero_point_energy_kJ_per_mol": 4.5, "entropy_at_298_K_J_per_mol_K": 312, "strongest_harmonic_infrared_bands_[cm⁻¹,km/mol]": [[320, 19], [349, 82]], "atoms_Å": "In 0.000 0.000 0.000; Cl -2.211 -0.617 0.513; Cl 1.285 -1.389 -1.397"}}, {"species": "iPr-amd", "name": "the neutral radical of the N,N'-diisopropylacetamidinato ligand", "formula": "C8H17N2", "smiles": "CC([N]C(C)C)=NC(C)C", "spin": "doublet", "⟨S²⟩_in_ωB97M-V": 0.785}], "run_times": ["search over shapes, conformers and spins, with the learned potential OrbMol-v2, 3 runs (3 to 30 atoms): 12 to 285 s each on 4 vCPUs (AMD EPYC).", "PBE0-D3(BJ) relaxations and vibrations, in the DFT code (30 atoms): 517 s on 16 vCPUs (AMD EPYC).", "single points in four functionals, with PBE0's charges and bond orders, in the DFT code (30 atoms): 193 s on 16 vCPUs (AMD EPYC).", "PBE0-D3(BJ) relaxations and vibrations, in the DFT code (3 atoms): 102 s on 4 vCPUs (AMD EPYC).", "single points in four functionals, with PBE0's charges and bond orders, in the DFT code (3 atoms): 43 s on 4 vCPUs (AMD EPYC).", "PBE0-D3(BJ) relaxations and vibrations, in the DFT code (27 atoms): 157 s on 8 vCPUs (AMD EPYC).", "single points in four functionals, with PBE0's charges and bond orders, in the DFT code (27 atoms): 99 s on 8 vCPUs (AMD EPYC).", "PBE0 single points without and with spin–orbit coupling, in the DFT code (30 atoms): 29 s on 16 vCPUs (AMD EPYC).", "CCSD(T) in a triple-zeta basis, and MP2 in a quadruple-zeta one, in the DFT code, 2 runs (27 to 30 atoms): 50 to 72 s each on one H200.", "PBE0 single points without and with spin–orbit coupling, in the DFT code (3 atoms): 23 s on 4 vCPUs (AMD EPYC).", "CCSD(T) in a triple-zeta basis, and MP2 in a quadruple-zeta one, in the DFT code (3 atoms): 14 s on 8 vCPUs (AMD EPYC).", "PBE0 single points without and with spin–orbit coupling, in the DFT code (27 atoms): 185 s on 8 vCPUs (AMD EPYC).", "PBE0-D3(BJ) single points of the two unrelaxed fragments, in the DFT code (27 atoms): 18 s on 8 vCPUs (AMD EPYC)."]}